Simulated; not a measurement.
{"property": "how strain changes a hop's barrier", "host": "fcc Rh", "formula": "Rh", "defect": "Mg on a site of Rh paired with a vacancy of Rh", "symbol": "Mg_Rh–v_Rh", "method": "Plane-wave PAW DFT, in a supercell of 108 sites with 4×4×4 k-points, Methfessel–Paxton smearing of 0.2 eV and the defect's own symmetry, at 0 K and without vibrations, dispersion or spin–orbit coupling. The starts are the lowest form and the highest saddle of the lowest path for long-range travel that a search with elastic bands had found in r²SCAN, without strain and with an older build. That path keeps the vacancy within 3.9 Å of the guest. PBEsol relaxed the atoms to 0.005 eV/Å without strain, and to 0.01 at each strain of the series. The saddle, to twice those forces, came from a minimum-mode search on 2×2×2 k-points that tested its curvature and order once but not its ends, and was mostly followed by relaxations across that mode and our own Newton steps along it. r²SCAN and RPBE each moved the atoms again, without strain. Each method has its own lattice and elastic constants, and its cutoff's middle is 390 eV in PBEsol, 450 eV in r²SCAN and 390 eV in RPBE. Each relaxed cell was searched for lower electronic states of that symmetry. A strained one starts from the unstrained structure and magnetic order, so another form may come lower under strain. Dipoles come from the stress less the perfect supercell's, averaged over the defect's own symmetry.", "known_error": "This kind missed its check against measurements. The main methods missed five measured migration volumes, all small and four of them in metals, by 93% of their mean size on average, and one in its sign. PBEsol came within 15% on average of ten activation volumes of diffusion in Cu, Ag, Au and Al, but those are mostly the vacancy's formation. Five interstitials' anisotropies at rest in bcc metals came within 4% on average, though four were measured only as one range. No compound or saddle's anisotropy was checked. The k-mesh suits the barrier and the migration volume, in which its error mostly cancels, but is coarse for each state's own relaxation volume and dipole. ", "definitions": "Strain and stress are positive in tension. The conventional cell's a lies along x and its b in the plane of x and y, and tensors are listed as xx, yy, zz, yz, xz and xy. The elastic dipole is minus the formation energy's slope in the strain, with the atoms' chemical potentials fixed. The relaxation volume is that energy's slope in the pressure, where 1 Å³ is 6.24 meV/GPa. It's the crystal's change of volume at a fixed number of sites. An atom's listed neighbours are only its nearest, and may leave out bonds that are over about a tenth longer. So these volumes and the series leave out the new site that a vacancy's atom may take elsewhere, which its formation volume and enthalpy would include. The barrier is the saddle's energy over the lowest form's, which needn't lie beside it, and leaves out the defect's formation. The migration dipole is the saddle's less the mean over the lowest form's orientations, and a positive migration volume means that pressure raises the barrier. Under biaxial strain the crystal is a film on the named plane with a free face, and under uniaxial stress a bar along the named direction with free sides, both by linear elasticity. Slopes are for the printed orientation under each equivalent plane or direction. The series takes at each sign the one that lowers the energy most, as if the defect could turn, and does so for the form and the saddle separately, so it gives the easiest copy of this hop, which needn't be enough for long-range travel. The barrier's slopes hold only while a strain splits the lowest form's orientations by less than kT.", "notes": ["The series changes the barrier by more than the margin at which the search met another form. No such rival was strained, so at the larger strains this needn't be the barrier to travel."], "host_crystal": {"space_group": "Fm-3m", "a_b_c_Å": {"PBEsol": [3.78, 3.78, 3.78], "r²SCAN": [3.8, 3.8, 3.8], "RPBE": [3.853, 3.853, 3.853]}, "volume_per_atom_Å3": {"PBEsol": 13.5, "r²SCAN": 13.72, "RPBE": 14.3}, "bulk_modulus_GPa": {"PBEsol": 296, "r²SCAN": 282, "RPBE": 239}, "elastic_constants_in_PBEsol_GPa": {"C11": 473, "C12": 208, "C44": 214}}, "lowest_form": {"structure_in_PBEsol": {"point_group_within_0.04_Å": "mm2", "in_words": "One Mg has 11 Rh at 2.64 to 2.82 Å, and lies 0.15 Å from a site of Rh, which in the perfect crystal has 12 neighbours at a mean 2.67 Å. A site of Rh, which in the perfect crystal has 12 neighbours at a mean 2.67 Å, is empty, with 1 Mg at 2.52 Å and 11 Rh at 2.62 to 2.69 Å from its middle.", "nearest_atoms_Å": ["Mg -0.89 -0.89 0.00", "Rh -0.97 2.73 0.00", "Rh 2.73 -0.97 0.00", "Rh 0.89 2.76 1.87", "Rh 2.75 2.75 0.00", "Rh 2.76 0.89 1.87", "Rh 0.89 2.76 -1.87", "Rh 2.76 0.89 -1.87", "Rh 0.92 -0.99 1.93", "Rh -0.99 0.92 1.93", "Rh 0.92 -0.99 -1.93", "Rh -0.99 0.92 -1.93", "Rh -2.88 0.91 0.00", "Rh 0.91 -2.88 0.00", "Rh -2.89 -1.00 1.89", "Rh -1.00 -2.89 1.89", "Rh -2.89 -1.00 -1.89", "Rh -1.00 -2.89 -1.89", "Rh -2.88 -2.88 0.00"]}, "Bader_charges_and_volumes_in_PBEsol": "Mg +1.56 e and 5.2 Å³", "elastic_dipole_eV": {"PBEsol": [-5.5, -5.5, -2.8, 0.0, 0.0, -0.8], "r²SCAN": [-5.7, -5.7, -3.1, 0.0, 0.0, -0.7], "RPBE": [-4.1, -4.1, -1.7, 0.0, 0.0, -0.7]}, "relaxation_volume_Å3": {"PBEsol": -2.5, "r²SCAN": -2.7, "RPBE": -2.2}}, "saddle": {"structure_in_PBEsol": {"point_group_within_0.04_Å": "m", "in_words": "One Mg has 12 Rh at 2.65 to 2.88 Å, and lies on a site of Rh, which in the perfect crystal has 12 neighbours at a mean 2.67 Å. One Rh lies between the sites, with 4 Rh at 2.44 to 2.46 Å. A site of Rh, which in the perfect crystal has 12 neighbours at a mean 2.67 Å, is empty, with 1 Mg at 2.55 Å and 10 Rh at 2.57 to 2.80 Å from its middle. A site of Rh, which in the perfect crystal has 12 neighbours at a mean 2.67 Å, is empty, with 11 Rh at 2.58 to 2.79 Å from its middle.", "nearest_atoms_Å": ["Mg -0.66 -2.06 0.00", "Rh 0.26 0.67 0.00", "Rh 1.18 1.67 2.03", "Rh 1.18 1.67 -2.03", "Rh -0.77 -0.26 2.04", "Rh -0.77 -0.26 -2.04", "Rh -2.56 -0.19 0.00", "Rh 1.10 3.44 0.00", "Rh 2.94 1.59 0.00", "Rh 2.99 -2.12 0.00", "Rh -2.61 3.50 0.00", "Rh -2.61 1.64 1.88", "Rh 3.02 -0.26 1.88", "Rh -2.61 1.64 -1.88", "Rh 3.02 -0.26 -1.88", "Rh 1.17 -2.13 1.92", "Rh -0.75 3.51 1.88", "Rh 1.17 -2.13 -1.92", "Rh -0.75 3.51 -1.88", "Rh 1.16 -4.04 0.00"]}, "Bader_charges_and_volumes_in_PBEsol": "Mg +1.56 e and 5.1 Å³; Rh -0.02 e and 16.8 Å³", "elastic_dipole_eV": {"PBEsol": [-5.6, -2.8, 9.5, 0.0, 0.0, -1.4], "r²SCAN": [-5.3, -2.7, 8.8, 0.0, 0.0, -1.6], "RPBE": [-4.1, -1.6, 9.2, 0.0, 0.0, -1.4]}, "relaxation_volume_Å3": {"PBEsol": 0.2, "r²SCAN": 0.1, "RPBE": 0.8}}, "hop": {"largest_moves_between_its_ends": "Rh by (1.9, -1.8, 0.0) Å", "barrier_eV": {"PBEsol": 2.05, "r²SCAN": 1.91, "RPBE": 1.76}, "migration_dipole_eV": {"PBEsol": [-1.0, 1.8, 14.1, 0.0, 0.0, -1.4], "r²SCAN": [-0.5, 2.1, 13.6, 0.0, 0.0, -1.6], "RPBE": [-0.7, 1.8, 12.5, 0.0, 0.0, -1.4]}, "migration_volume_Å3": {"PBEsol": 2.7, "r²SCAN": 2.9, "RPBE": 3.0}, "slopes_of_the_barrier": {"meV_per_%_of_biaxial_strain": {"(1 1 1), (1 1 -1)": {"PBEsol": -87, "r²SCAN": -90, "RPBE": -81}, "(1 -1 -1), (1 -1 1)": {"PBEsol": -59, "r²SCAN": -57, "RPBE": -53}}, "meV_per_%_of_strain_under_uniaxial_stress": {"[1 0 0]": {"PBEsol": 59, "r²SCAN": 53, "RPBE": 50}, "[0 1 0]": {"PBEsol": 22, "r²SCAN": 19, "RPBE": 17}, "[0 0 1]": {"PBEsol": -139, "r²SCAN": -131, "RPBE": -122}}}, "classical_rates_with_an_assumed_prefactor_of_1e13_per_s": {"at_400_°C": {"log10_of_hops_per_s": {"PBEsol": -2.3, "r²SCAN": -1.3, "RPBE": -0.2}, "factor_at_1_GPa_of_pressure": {"PBEsol": 0.75, "r²SCAN": 0.74, "RPBE": 0.72}, "range_of_the_methods_in_decades": 2.2}}}, "agreement_of_the_methods": "Each of the defect's volumes and slopes has 3 methods. Of the 8 that aren't close to zero, they agree on every sign, and their range is a median 14% of the largest size.", "series_in_PBEsol": {"hydrostatic_pressure": {"volume_change_%": [-1.5, 0.0, 1.5], "pressure_GPa": [4.63, 0.0, -4.26], "lowest_form": {"mean_distance_from_Mg_to_its_11_nearest_Rh_Å": [2.689, 2.707, 2.726], "mean_distance_from_an_empty_site_of_Rh_to_its_neighbours_Å": [2.624, 2.642, 2.66]}, "saddle": {"mean_distance_from_Mg_to_its_12_nearest_Rh_Å": [2.711, 2.729, 2.747], "mean_distance_from_an_empty_site_of_Rh_to_its_neighbours_less_any_that_has_left_its_site_Å": [2.672, 2.688, 2.705]}, "barrier_eV": [2.124, 2.048, 1.975]}, "biaxial_strain_on_(1 1 1)_unless_another_is_named": {"strain_%": [-2.0, -1.0, 0.0, 1.0, 2.0], "stress_GPa": [-14.8, -6.96, 0.0, 6.14, 11.53], "volume_change_per_unit_strain": 1.47, "lowest_form": {"plane": ["(1 -1 -1)", "(1 -1 -1)", null, "(1 1 1)", "(1 1 1)"], "mean_distance_from_Mg_to_its_11_nearest_Rh_Å": [2.677, 2.692, 2.707, 2.729, 2.751], "mean_distance_from_an_empty_site_of_Rh_to_its_neighbours_Å": [2.608, 2.625, 2.642, 2.66, 2.679]}, "saddle": {"plane": ["(1 -1 -1)", "(1 -1 -1)", null, "(1 1 1)", "(1 1 1)"], "mean_distance_from_Mg_to_its_12_nearest_Rh_Å": [2.697, 2.713, 2.729, 2.747, 2.767], "mean_distance_from_an_empty_site_of_Rh_to_its_neighbours_less_any_that_has_left_its_site_Å": [2.655, 2.671, 2.688, 2.704, 2.72]}, "barrier_eV": [2.122, 2.101, 2.048, 1.964, 1.87]}, "uniaxial_stress_along_[1 0 0]_unless_another_is_named": {"strain_%": [-1.0, 0.0, 1.0], "stress_GPa": [-3.49, 0.0, 3.43], "volume_change_per_unit_strain": 0.39, "lowest_form": {"direction": ["[1 0 0]", null, "[0 0 1]"], "mean_distance_from_Mg_to_its_11_nearest_Rh_Å": [2.705, 2.707, 2.717], "mean_distance_from_an_empty_site_of_Rh_to_its_neighbours_Å": [2.637, 2.642, 2.646]}, "saddle": {"direction": ["[1 0 0]", null, "[0 0 1]"], "mean_distance_from_Mg_to_its_12_nearest_Rh_Å": [2.726, 2.729, 2.734], "mean_distance_from_an_empty_site_of_Rh_to_its_neighbours_less_any_that_has_left_its_site_Å": [2.684, 2.688, 2.693]}, "barrier_eV": [1.995, 2.048, 1.934]}}, "run_times": ["PBEsol relaxation and search for lower states of the perfect supercell, in the DFT code (108 atoms): 56 s on 32 vCPUs (AMD EPYC).", "PBEsol relaxation and search for lower states, in the DFT code (107 atoms): 284 s on 32 vCPUs (AMD EPYC).", "PBEsol relaxations and searches for lower states under strain of the perfect supercell, in the DFT code, 5 runs (108 atoms): 118 to 421 s each on 32 vCPUs (AMD EPYC).", "PBEsol relaxations and searches for lower states under strain, in the DFT code, 3 runs (107 atoms): 674 to 1,853 s each on 32 vCPUs (AMD EPYC).", "PBEsol saddle search, in the DFT code (107 atoms): 666 s on 32 vCPUs (AMD EPYC).", "PBEsol saddle search and search for lower states, in the DFT code (107 atoms): 377 s on 32 vCPUs (AMD EPYC).", "PBEsol saddle searches and searches for lower states under strain, in the DFT code, 3 runs (107 atoms): 991 to 2,815 s each on 32 vCPUs (AMD EPYC, Intel Xeon).", "PBEsol saddle searches and searches for lower states under strain, in the DFT code, in which at least one calculation stopped for want of memory (107 atoms): 3,194 s on 32 vCPUs (AMD EPYC).", "r²SCAN relaxation and search for lower states of the perfect supercell, in the DFT code (108 atoms): 114 s on 32 vCPUs (AMD EPYC).", "r²SCAN relaxation and search for lower states, in the DFT code (107 atoms): 667 s on 32 vCPUs (AMD EPYC).", "r²SCAN saddle search and search for lower states, in the DFT code (107 atoms): 1,159 s on 32 vCPUs (AMD EPYC).", "RPBE relaxation and search for lower states of the perfect supercell, in the DFT code (108 atoms): 70 s on 32 vCPUs (AMD EPYC).", "RPBE relaxation and search for lower states, in the DFT code (107 atoms): 231 s on 32 vCPUs (AMD EPYC).", "RPBE saddle search and search for lower states, in the DFT code (107 atoms): 427 s on 32 vCPUs (AMD EPYC)."]}